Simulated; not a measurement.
{"formula": "Ac2RuO6H", "space_group": "P2_1/c", "property": "magnetic ground state among collinear orders", "method": {"name": "r²SCAN", "program": "dft", "known_error": "On insulators without a U in our tests, it told rightly whether a magnet has a net moment or is an antiferromagnet in 124 of 135, missed measured ordered moments by 0.4 μB on average, and gave an order to 9 of 22 that really have none."}, "notes": ["The moments are spins alone, and a site's is that within a sphere whose radius is about 0.4 of its atom's shortest bond. That holds only a third to three quarters of a 4d or 5d ion's spin.", "A label such as O1 counts that element's sites, in the structure's order.", "The values with spin–orbit coupling rest on a further run, with no atom moved and the spins started along c. All the others leave it out.", "The magnetic orders were compared without spin–orbit coupling, which is strong on Ru, and can change which is lowest."], "caution": "Some of these results are doubtful; see the notes after them.", "values": {"magnetic_order": "antiferromagnetic", "kind_of_order_is_decided_in_this_method": true, "net_moment_μB_per_formula_unit": 0.0, "site_moments_μB": {"Ru": [1.55, -1.55], "O1": [0.16, -0.16], "O2": [0.04, -0.04], "O3": [0.12, -0.12]}, "with_spin_orbit": {"sizes_of_spin_moments_μB": {"Ru": 1.54, "O": {"from": 0.04, "to": 0.16}}}, "without_it_on_the_same_k_points": {"sizes_of_spin_moments_μB": {"Ru": 1.55, "O": {"from": 0.04, "to": 0.16}}}, "list_of_orders": [{"order": "the ground state's order (spins opposed in all of the Ru–Ru pairs at 4.95 Å, none at 5.71 Å and all at 6.76 Å)", "energy_meV_per_magnetic_atom": -25}, {"order": "spins opposed in all of the Ru–Ru pairs at 4.95 Å, half at 5.71 Å and all at 6.76 Å", "energy_meV_per_magnetic_atom": -24}, {"order": "spins opposed in all of the Ru–Ru pairs at 4.95 Å, half at 5.71 Å and none at 6.76 Å", "energy_meV_per_magnetic_atom": -24}, {"order": "spins opposed in all of the Ru–Ru pairs at 4.95 Å, all at 5.71 Å and all at 6.76 Å", "energy_meV_per_magnetic_atom": -23}, {"order": "parallel spins", "energy_meV_per_magnetic_atom": 0}]}, "structure": {"cell": {"a": 4.946, "b": 8.796, "c": 7.274, "beta": 116.1}, "sites": [["Ac", "4e", 0.4171, 0.1912, 0.6142], ["Ru", "2a", 0, 0, 0], ["O", "4e", 0.1537, 0.7087, 0.533], ["O", "4e", 0.2758, 0.0672, 0.8867], ["O", "4e", 0.3071, 0.0594, 0.2739], ["H", "2b", 0.5, 0, 0]], "relaxed_in": "r²SCAN", "starting_structure": "a calculated one from the Alexandria database"}, "ground_state": {"method": "r²SCAN", "program": "dft", "energy_above_hull_meV_per_atom": 39}, "notes_on_the_results": {"notes": ["By their coarse meshes of k-points, the list's energies can be several meV off.", "Spins are opposed in all of the Ru–Ru pairs at 4.95 Å and in none at 5.71 Å. The spins form alternating (100) layers, 4.4 Å apart.", "This is the lowest state found from nine collinear starts. The list's distances and energies, per Ru, are from rougher runs with fewer k-points, on the structure relaxed from parallel spins. With the full k-points, and relaxed only where that promised a gain, this state lies 25 meV per Ru below parallel spins. Relaxing this order promised next to no gain, so its structure is the one to which the parallel start relaxed. The list leaves out further states, from −12.8 up.", "Without a U, the gap in r²SCAN of a compound with moments on an open d shell can be several times too narrow."]}}